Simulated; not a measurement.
{"formula": "LiSrSbS3", "space_group": "P2_1/c", "property": "Seebeck coefficient against doping and temperature", "of": {"carriers": "electrons"}, "method": {"name": "Boltzmann equation at a constant relaxation time, on r²SCAN's bands with spin–orbit coupling", "program": "The DFT code and BoltzTraP2 26.3.1", "known_error": "In our only tests with gaps over 1 eV in r²SCAN, on three oxides and TiCoSb, whose gaps reach 2.2 eV, it fell short of all 14 measured coefficients, typically by a third. Our checks add no k-points between the lines that a note describes, so a value can occasionally be off by several times what they show, above all where many bands cross near an edge, as in a supercell."}, "notes": ["Each mass is that of one parabolic band with as many electrons and the same conductivity or Seebeck coefficient.", "The values without an axis are for grains of all orientations side by side. In so low a symmetry the axes are the conductivity's principal ones, which are found anew at each doping and temperature.", "While one sign of carrier conducts, the coefficient depends on how the relaxation time changes with energy, and not on its length. The second set of values has scattering in proportion to the density of states, which in doped crystals missed measurements by more, nearly always falling short, and sometimes had the wrong sign.", "The highest power factor is sought among the dopings of 10¹⁷ to 10²¹ per cm³ that give the coefficient the carriers' own sign, and leave the Fermi level within 0.5 eV of the gap.", "Doping only moves the Fermi level in the static crystal's bands, which is crude at 10²¹ per cm³. Phonon drag and polarons are left out, and whether the crystal can be so doped or so heated isn't calculated.", "The remaining notes are on the crystal's structure and ground state.", "The gap in r²SCAN is typically 20 to 30% too narrow, by our tests."], "structure": {"cell": {"a": 5.999, "b": 12.4, "c": 7.974, "beta": 90.68}, "sites": [["Li", "4e", 0.2605, 0.2297, 0.1444], ["Sr", "4e", 0.2554, 0.5758, 0.1523], ["Sb", "4e", 0.2311, 0.5929, 0.6505], ["S", "4e", 0.1694, 0.1228, 0.8617], ["S", "4e", 0.2409, 0.0658, 0.3442], ["S", "4e", 0.3194, 0.7292, 0.8663]], "relaxed_in": "r²SCAN", "starting_structure": "a measured one from the Crystallography Open Database"}, "values": {"net_doping_per_cm3": [1e+18, 1e+19, 1e+20, 1e+21], "seebeck_coefficient_microvolt_per_K": {"300 K": [-415, -224, -79, -22], "600 K": [-512, -316, -142, -45], "900 K": [-572, -376, -192, -69]}, "seebeck_coefficient_with_scattering_by_density_of_states_microvolt_per_K": {"300 K": [-362, -174, -40, 14], "600 K": [-450, -255, -84, 21], "900 K": [-503, -306, -122, 14]}, "seebeck_coefficient_by_axis_microvolt_per_K": {"best conducting": {"300 K": [-417, -226, -81, -22], "600 K": [-516, -320, -146, -42], "900 K": [-576, -380, -195, -63]}, "second": {"300 K": [-410, -219, -76, -24], "600 K": [-507, -312, -140, -59], "900 K": [-573, -376, -195, -96]}, "third": {"300 K": [-410, -219, -71, -16], "600 K": [-498, -302, -122, -40], "900 K": [-552, -354, -169, -66]}}, "conductivity_over_relaxation_time_1e18_per_ohm_m_s": {"300 K": [0.062, 0.61, 5.4, 30], "600 K": [0.056, 0.55, 5.0, 28], "900 K": [0.048, 0.48, 4.4, 26]}, "conductivity_over_relaxation_time_by_axis_1e18_per_ohm_m_s": {"best conducting": {"300 K": [0.12, 1.2, 11, 68], "600 K": [0.11, 1.1, 10, 63], "900 K": [0.1, 1.0, 9.4, 57]}, "second": {"300 K": [0.033, 0.32, 2.7, 14], "600 K": [0.029, 0.28, 2.5, 14], "900 K": [0.025, 0.24, 2.2, 14]}, "third": {"300 K": [0.03, 0.29, 2.4, 8.0], "600 K": [0.025, 0.24, 2.1, 7.9], "900 K": [0.02, 0.2, 1.7, 7.7]}}, "fermi_level_above_the_conduction_band_bottom_eV": {"300 K": [-0.06, 0.01, 0.13, 0.43], "600 K": [-0.18, -0.05, 0.11, 0.42], "900 K": [-0.32, -0.14, 0.07, 0.39]}, "conductivity_mass_in_electron_masses": {"300 K": [0.46, 0.46, 0.52, 0.95], "600 K": [0.51, 0.51, 0.56, 1.0], "900 K": [0.58, 0.59, 0.64, 1.1]}, "seebeck_mass_in_electron_masses": {"300 K": [0.54, 0.55, 0.59, 0.74], "600 K": [0.58, 0.58, 0.61, 0.75], "900 K": [0.61, 0.62, 0.64, 0.79]}, "highest_power_factor_over_relaxation_time_1e10_W_per_m_K2_s": {"300 K": 3.7, "600 K": 10, "900 K": 17}, "doping_at_that_power_factor_per_cm3": {"300 K": 4e+19, "600 K": 1e+20, "900 K": 2e+20}, "seebeck_coefficient_at_that_power_factor_microvolt_per_K": {"300 K": -131, "600 K": -137, "900 K": -145}, "gap_of_these_bands_eV": 2.03}, "ground_state": {"method": "r²SCAN", "program": "dft", "energy_above_hull_meV_per_atom": 1, "magnetic_order": "none"}, "notes_on_the_results": {"notes": ["The bands have a gap of 2.03 eV, against a gap of 2.06 eV without spin–orbit coupling.", "The sums count the calculated bands' states within 1.2 eV of the band edges, with BoltzTraP2's limit on the Fermi function's argument (fd._FD_XMAX) set to 60. For the second set, our script finds the mean squared velocity at each energy in bins of 0.005 meV, on up to eight randomly shifted k-meshes.", "BoltzTraP2 interpolated the bands from 406 k-points that symmetry leaves distinct, and misses further points near the edges by about 1 meV. The crystal's lattice planes lie up to 12.4 Å apart, so each k-point near a band edge was put on a line of 12 across the zone, at right angles to those planes. As a check, the sums were repeated with lines of half as many, and with a Fourier series that is smoother from one line to the next, each time with other random shifts. That changes the given tables of Seebeck coefficients and conductivities by 2% or less, with a coefficient's size taken as at least 86 μV/K and at most 500."]}, "run_times": {"this_property": ["r²SCAN+SOC single point with band energies, 3 runs (24 atoms, 16 k-points): from 49 s (bands at 30 k-points) to 2.4 min (bands at 127 k-points) on 16 vCPUs (Intel Xeon), summing to 4.8 min.", "r²SCAN+SOC single point with band energies (24 atoms, 16 k-points, bands at 207 k-points): 6.3 min on 16 vCPUs (Intel Xeon).", "BoltzTraP2, band interpolation and Boltzmann transport, 3 runs (24 atoms, 17 bands): from 14 s (406 irreducible k-points) to 16 s (280 irreducible k-points) on 4 vCPUs (AMD EPYC), summing to 44 s.", "Together these used 3.0 vCPU-hours."]}}